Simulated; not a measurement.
{"formula": "Sr2InTaO6", "space_group": "P2_1/c", "property": "effective masses", "method": {"name": "r²SCAN without spin–orbit coupling or phonons, as the bare bands' conductivity masses, averaged over each edge's carriers at 300 K", "program": "The DFT code and BoltzTraP2 26.3.1"}, "notes": ["A carrier's mass is the harmonic mean over directions.", "The distance to the next band is the least at one k-point, among the states within 0.1 eV of the edge.", "Spin–orbit coupling on its heavy atoms can change the masses markedly.", "Coordinates of k are in the reciprocal axes of the conventional cell.", "The remaining notes are on the crystal's structure and ground state.", "In a wide-gap oxide of Ti, V, Nb, Ta, Mo or W, the gap in r²SCAN is typically 0 to 15% below the measured edge of absorption, by our tests."], "caution": "Some of these results are doubtful; see the notes after them.", "structure": {"cell": {"a": 5.734, "b": 5.766, "c": 9.934, "beta": 125.18}, "sites": [["Sr", "4e", 0.2554, 0.0295, 0.7496], ["In", "2a", 0, 0, 0], ["Ta", "2d", 0.5, 0, 0.5], ["O", "4e", 0.1918, 0.016, 0.2606], ["O", "4e", 0.2613, 0.7059, 0.0349], ["O", "4e", 0.333, 0.2259, 0.0372]], "relaxed_in": "r²SCAN", "starting_structure": "a measured one from the Crystallography Open Database"}, "values": {"electron_mass_mₑ": 0.8, "electron_masses_by_direction_mₑ": {"at 15° from the normal to the ab plane": 0.72, "along b": 0.76, "at 15° from a": 0.93}, "electron_density_of_states_mass_mₑ": 0.89, "effective_density_of_conduction_states_at_300_K_per_cm3": 2.1e+19, "conduction_bottom_at": "Γ", "distance_to_the_next_conduction_band_eV": 0.0, "hole_mass_mₑ": 3.1, "hole_masses_by_direction_mₑ": {"at 27° from c": 2.9, "at 27° from the normal to the bc plane": 3.1, "along b": 3.4}, "hole_density_of_states_mass_mₑ": 7.7, "effective_density_of_valence_states_at_300_K_per_cm3": 5.3e+20, "valence_top_at": "near k = (0.29, 0.27, −0.25)", "distance_to_the_next_valence_band_eV": 0.0}, "ground_state": {"method": "r²SCAN", "program": "dft", "energy_above_hull_meV_per_atom": 0, "magnetic_order": "none"}, "notes_on_the_results": {"on_the_method": {"known_error": "We have no test on bands as narrow as its holes', whose masses depend strongly on the functional, and whose real carriers often hop as small polarons, while in our tests the electrons' masses of 12 semiconductors were 8% off HSE06's."}}, "run_times": {"this_property": ["r²SCAN single point with band energies, 5 runs (20 atoms, 36 k-points): from 10 s (bands at 63 k-points) to 45 s (bands at 320 k-points) on 16 vCPUs (AMD EPYC), summing to 2.6 min.", "r²SCAN single point with band energies, 2 runs (20 atoms, 36 k-points): 8 s (bands at 1 k-point) and 14 s (bands at 14 k-points) on 4 vCPUs (Intel Xeon).", "BoltzTraP2, band interpolation and Boltzmann transport (20 atoms, 14 bands, 582 irreducible k-points): 35 s on 4 vCPUs (AMD EPYC).", "Together these used 45 vCPU-minutes."]}}